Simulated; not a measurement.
{"formula": "Y3IrO6", "space_group": "R-3", "property": "electric field gradients and quadrupole couplings", "method": {"name": "r²SCAN", "program": "dft", "known_error": "These runs use's own PAW data, which differ from the ground state's."}, "notes": ["The gradients are for atoms at rest. Vzz is the tensor's principal value of largest size. A coupling is the size of eQVzz/h, for the isotope's tabulated quadrupole moment Q (Stone, IAEA, INDC(NDS)-0833, 2021). A site's number counts its element's sites in the structure's order.", "Spin–orbit coupling is left out, which can move the gradients at and beside Ir. In our tests it moved some heavy elements' by next to nothing, and Bi's in Bi₂Se₃ by over half.", "The remaining notes are on the crystal's structure and ground state.", "In our tests on compounds of Rh, Ir, Pd, Pt or Au with oxygen or a halogen, the gap in r²SCAN was typically 30 to 50% narrower than HSE06's, which may itself be too wide.", "With spin–orbit coupling a gap in r²SCAN is usually too narrow, so it needn't be nearer the real one than the gap without."], "caution": "Some of these results are doubtful; see the notes after them.", "values": {"sites": {"Y": {"Vzz_1e21_V_per_m2": 4.8, "asymmetry": 0.94}, "Ir1": {"Vzz_1e21_V_per_m2": -4.34, "asymmetry": 0.0, "Vzz_axis": "along c", "isotope": "191Ir", "quadrupole_coupling_size_MHz": 85.6, "highest_NQR_line_MHz": 42.8}, "Ir2": {"Vzz_1e21_V_per_m2": -6.17, "asymmetry": 0.0, "Vzz_axis": "along c", "isotope": "191Ir", "quadrupole_coupling_size_MHz": 122, "highest_NQR_line_MHz": 60.9}, "O1": {"Vzz_1e21_V_per_m2": 8.62, "asymmetry": 0.19, "isotope": "17O", "quadrupole_coupling_size_MHz": 5.33, "highest_NQR_line_MHz": 1.59}, "O2": {"Vzz_1e21_V_per_m2": 7.51, "asymmetry": 0.05, "isotope": "17O", "quadrupole_coupling_size_MHz": 4.65, "highest_NQR_line_MHz": 1.39}}}, "structure": {"cell": {"a": 9.669, "c": 9.996}, "sites": [["Y", "18f", 0.0464, 0.267, 0.1865], ["Ir", "3a", 0, 0, 0], ["Ir", "3b", 0, 0, 0.5], ["O", "18f", 0.0305, 0.197, 0.8939], ["O", "18f", 0.0366, 0.2094, 0.4017]], "relaxed_in": "r²SCAN", "starting_structure": "a calculated one from the Alexandria database"}, "ground_state": {"method": "r²SCAN", "program": "dft", "energy_above_hull_meV_per_atom": 78, "magnetic_order": "none"}, "notes_on_the_results": {"notes": ["By Löwdin's projections in the DFT code, Ir1's d orbitals hold 7.34 electrons, and dxy + dx²−y² − (dxz + dyz)/2 − dz² is −0.25, with z along the axis of Vzz; Ir2's d orbitals hold 7.35 electrons, and dxy + dx²−y² − (dxz + dyz)/2 − dz² is −0.37, with z along the axis of Vzz. These counts move charge from anions to cations, so they compare only between sites with like neighbours, and to about 0.03 electron. A positive imbalance makes Vzz more positive, but uneven p orbitals, which aren't counted, often outweigh it.", "The gradient at Ir1 and Ir2 is less sure than the known error says.", "Where the asymmetry is near 1, Vzz's sign and axis say little."]}, "run_times": {"this_property": ["r²SCAN single point with electric field gradients (20 atoms, 160 k-points): 31 s on 4 vCPUs (Intel Xeon).", "r²SCAN single point (20 atoms, 160 k-points): 8 s on 16 vCPUs (AMD EPYC).", "Together these used 4.2 vCPU-minutes."]}}